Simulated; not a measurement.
{"what": "Decomposition of TaCl4 in the gas", "formula": "TaCl4", "about": "The first step by which one uncharged molecule falls into two, in the gas, which competes with atomic layer deposition. Routes of several steps, chains of radicals, reactions between molecules and those on surfaces weren't searched, and any of them can be far faster. The molecule is a precursor, a co-reactant or a possible by-product of a cycle that deposits a conductor, and may never have been made. Formulas show which atoms are joined, and no multiple bonds.", "method": {"program": "The DFT code, in Gaussian basis sets, with all electrons and scalar relativity (X2C), but for the values that are marked as in plane waves.", "search": "The learned potential OrbMol-v2 searched each species' shapes, conformers and spins. It also ranked the breaking of every bond outside a ring, and the usual eliminations, in which an atom or group moves through a ring of up to six to another that then leaves. It sought the saddles of up to six with low products. DFT followed the loss of each ligand from a metal, and what the potential found likeliest of the rest. Retro-ene steps, those that break two bonds of a ring, and most within one alkyl group weren't searched.", "structures": "The lowest few forms of each low spin, and the saddles, were relaxed in PBE0-D3(BJ), which also gave the harmonic vibrations. That used x2c-TZVPPall on C and H, and the energies' basis on other atoms.", "energies": "Single points on those structures, each with a search for lower electronic states, in x2c-TZVPPall (quadruple zeta from K on) with added diffuse functions, and with no counterpoise correction. Open shells are unrestricted, and so is a singlet where that lowers it. Each species has the spin that is lowest in ωB97M-V, which is the main method, and a saddle has the molecule's. ωB97M(2) is a double hybrid, which can fail badly for a partly filled d shell.", "CCSD(T)": "On restricted Hartree–Fock orbitals, in x2c-TZVPPall, plus MP2's change on going to x2c-QZVPPall with added diffuse functions. Hf to Hg instead have cc-pwCVTZ-PP and cc-pwCVQZ-PP, with core potentials. The valence is correlated, with any shells just under it. It isn't extrapolated to a complete basis.", "plane_waves": "Four functionals that are used on metals' surfaces are shown for comparison, and enter no rate. They are PAW single points on the same structures and spins, with 10 Å or more between periodic images, and cutoffs centred on 510 or 570 eV. RPBE has no dispersion, and optB88-vdW is close kin to rev-vdW-DF2, so their agreement shows little.", "thermal_terms": "An ideal gas of rigid rotors with unscaled harmonic vibrations, in one conformer. The entropy of modes under about 100 cm⁻¹ is damped by Grimme's formula. All the methods share these terms, and the spin–orbit shift.", "charges_and_bond_orders": "Intrinsic charges come from the DFT code's own form of intrinsic atomic orbitals, and bond orders are Wiberg–Mayer indices in similar orbitals.", "rates": "A channel with a saddle has transition-state theory's rate, with no tunnelling. One without is a rough ceiling, as no path was calculated: the equilibrium constant, times the rate at which its products would rejoin at every collision of hard spheres 5 Å across. That ceiling and kT/h cap every channel. A barrier to rejoining, a change of spin or the need to line up can make the real rate lower by powers of ten. Each is then slowed to 100 Pa of N2 by Lindemann and Hinshelwood's formula, with strong collisions and harmonic states. They're forward rates alone, and an error of 10 kJ/mol changes one 8-fold at 300 °C. The shared entropies' error can be tenfold too, and isn't in the spread."}, "check_against_measurements": "On 30 measured transition metals' bond enthalpies (nearly all to F, Cl or methyl, and none of them to Zr or Hf), ωB97M-V is off by a mean of 18 kJ/mol (4.8%), and passes the marks that were set beforehand. Against 5 measured rates of silanes' and aluminium alkyls' eliminations at high pressure, the rates were off by a mean factor of 18.1 in ωB97M-V, 19.8 in PBE0-D3(BJ) and 86.0 in r²SCAN-D4. As free-energy barriers, in ωB97M-V, 8 differences between them of over 0.2 eV (0.68 on average) were 29% off, and 100% had the right sign. So ωB97M-V missed our pass mark (tenfold, with differences under 50% off and 85% right in sign). No transition metal's rate was checked, nor the slowing at low pressure.", "searched": {"starts_of_the_molecule": 20, "channels_ranked_by_the_learned_potential": 2, "saddles_sought": 0, "saddles_that_it_found": 0}, "doubts": ["Some of these results are doubtful; see the notes after them."], "channels": [{"reaction": "TaCl4 → TaCl3 + Cl", "how": "a ligand leaves the metal", "products_less_the_molecule": {"enthalpy_at_298_K_kJ_per_mol": {"ωB97M-V": 417.5, "PBE0-D3(BJ)": 430.7, "r²SCAN-D4": 433.8, "ωB97M(2)": 419.8, "CCSD(T)": 409.5}, "agreement": "They agree on its sign, and span 24 kJ/mol, or 6% of ωB97M-V's.", "the_same_in_plane_waves": {"rev-vdW-DF2": 429.4, "r²SCAN+rVV10": 433.7, "optB88-vdW": 425.1, "RPBE": 405.8}, "spin–orbit_shift_within_those_kJ_per_mol (self-consistent two-component PBE0's)": -14.6, "PBE0-D3(BJ)_entropy_at_298_K_and_1_bar_J_per_mol_K": 125}, "ceiling_on_the_forward_rate_at_300_°C": {"log10_per_s_in_100_Pa_of_N2": {"ωB97M-V": -21.8, "PBE0-D3(BJ)": -23.0, "r²SCAN-D4": -23.2, "ωB97M(2)": -22.0, "CCSD(T)": -21.1}, "in_ωB97M-V": {"at_high_pressure": {"log10_per_s": -21.7, "Arrhenius_energy_kJ_per_mol": 415, "log10_of_the_prefactor_per_s": 16.2}, "log10_of_the_share_of_10_Pa_of_this_reactant_that_this_step_alone_would_split_at_equilibrium": -13.7}}}], "these_channels_together": {"conditions": "10 Pa of the vapour in 100 Pa of N2. In ωB97M-V at 300 °C the fastest is TaCl4 → TaCl3 + Cl, which has only a ceiling. It's for single molecules, with no oligomer counted.", "fastest_of_them_at_300_°C": "the same in every method", "log10_of_the_ceiling_on_the_forward_rate_per_s": {"100 °C": {"ωB97M-V": -42.0, "PBE0-D3(BJ)": -43.9, "r²SCAN-D4": -44.3, "ωB97M(2)": -42.3, "CCSD(T)": -40.9}, "200 °C": {"ωB97M-V": -29.7, "PBE0-D3(BJ)": -31.2, "r²SCAN-D4": -31.5, "ωB97M(2)": -30.0, "CCSD(T)": -28.8}, "300 °C": {"ωB97M-V": -21.8, "PBE0-D3(BJ)": -23.0, "r²SCAN-D4": -23.2, "ωB97M(2)": -22.0, "CCSD(T)": -21.1}, "400 °C": {"ωB97M-V": -16.3, "PBE0-D3(BJ)": -17.3, "r²SCAN-D4": -17.5, "ωB97M(2)": -16.4, "CCSD(T)": -15.7}}, "spread_across_methods_in_powers_of_ten": {"100 °C": 3.4, "200 °C": 2.7, "300 °C": 2.2, "400 °C": 1.8}, "°C_at_which_the_ceiling_on_the_forward_rate_reaches_0.01_per_s": {"ωB97M-V": "over 800", "PBE0-D3(BJ)": "over 800", "r²SCAN-D4": "over 800", "ωB97M(2)": "over 800", "CCSD(T)": "over 800"}, "°C_at_which_TaCl4 → TaCl3 + Cl_alone_would_split_1%_of_10_Pa_of_its_reactant_at_equilibrium": {"ωB97M-V": "over 800", "PBE0-D3(BJ)": "over 800", "r²SCAN-D4": "over 800", "ωB97M(2)": "over 800", "CCSD(T)": "over 800"}}, "species": [{"species": "TaCl4", "spin_in_ωB97M-V": "doublet", "spins_relaxed_in_DFT": ["doublet"], "in_PBE0-D3(BJ)": {"ligands": [{"ligand": "Cl", "count": 4, "distances_Å": {"Ta–Cl": [2.266]}, "summed_bond_order": 1.06, "intrinsic_charge_e": -0.29}], "centre's_charge_e": {"intrinsic": 1.15, "Bader": 2.23}, "dipole_moment_D": 0.0, "highest_filled_level_eV": -5.84, "orbital_gap_eV": 2.72, "zero_point_energy_kJ_per_mol": 12.6, "entropy_at_298_K_J_per_mol_K": 382, "atoms_Å": "Ta 0.000 0.000 0.000; Cl 0.618 -1.936 -1.002; Cl -2.061 0.378 -0.864; Cl 0.398 -0.422 2.190; Cl 1.048 1.983 -0.324"}}, {"species": "TaCl3", "spin_in_ωB97M-V": "broken-symmetry singlet", "spins_relaxed_in_DFT": ["singlet", "triplet"], "other_low_spins'_electronic_energies_over_it_kJ_per_mol": {"triplet": {"ωB97M-V": 8.2, "PBE0-D3(BJ)": -4.2, "r²SCAN-D4": 2.1, "ωB97M(2)": 6.5}}, "in_PBE0-D3(BJ)": {"ligands": [{"ligand": "Cl", "count": 3, "distances_Å": {"Ta–Cl": [2.247]}, "summed_bond_order": 1.11, "intrinsic_charge_e": -0.28}], "centre's_charge_e": {"intrinsic": 0.83, "Bader": 1.73}, "atoms_Å": "Ta 0.000 0.000 0.000; Cl 0.599 -0.567 2.090; Cl -2.052 -0.373 -0.812; Cl 1.621 0.972 -1.215"}}, {"species": "Cl", "spin_in_ωB97M-V": "doublet"}], "relaxed_again_in_plane_waves": {"method": "From the same search, relaxed in rev-vdW-DF2 with the spin held, and with vibrations by finite differences. Its entropy is harmonic, at 1 bar, with softer modes raised to 50 cm⁻¹.", "species": [{"species": "TaCl4", "in_rev-vdW-DF2": {"spin": "doublet", "entropy_at_298_K_J_per_mol_K": 391, "wavenumbers_cm⁻¹_(imaginary_as_negative)": "73 93 104 104 127 380 384 390 390"}}]}, "notes_on_the_results": {"doubts": ["In ωB97M-V, TaCl3 is a mixture of spins (⟨S²⟩ is 0.44, against 0.00 for a pure singlet), and its energy isn't corrected for that.", "The methods disagree on the spin of TaCl3: the triplet is lower in PBE0-D3(BJ). Every value is for the singlet."]}, "run_times": ["search over shapes, conformers and spins, with the learned potential OrbMol-v2, 2 runs (4 to 5 atoms): 20 to 23 s each on 4 vCPUs (AMD EPYC, Intel Xeon).", "rev-vdW-DF2 relaxations and vibrations in plane waves, in the DFT code (5 atoms): 2,156 s on 8 vCPUs (AMD EPYC).", "single points in four functionals in plane waves, in the DFT code, 5 runs (1 to 5 atoms): 161 to 510 s each on 8 vCPUs (AMD EPYC, Intel Xeon).", "PBE0-D3(BJ) relaxations and vibrations, in the DFT code, 3 runs (1 to 5 atoms): 5 to 2,543 s each on 4 vCPUs (AMD EPYC).", "single points in four functionals, with PBE0's charges and bond orders, in the DFT code, 4 runs (1 to 5 atoms): 4 to 272 s each on 4 vCPUs (AMD EPYC).", "survey of the ways to fall apart, with the learned potential OrbMol-v2 (5 atoms): 24 s on 4 vCPUs (Intel Xeon).", "PBE0 single points without and with spin–orbit coupling, in the DFT code, 3 runs (2 to 5 atoms): 3 to 107 s each on 4 vCPUs (AMD EPYC).", "CCSD(T) in a triple-zeta basis, and MP2 in a quadruple-zeta one, in the DFT code (5 atoms): 231 s on 16 vCPUs (AMD EPYC).", "CCSD(T) in a triple-zeta basis, and MP2 in a quadruple-zeta one, in the DFT code (4 atoms): 41 s on 8 vCPUs (AMD EPYC).", "CCSD(T) in a triple-zeta basis, and MP2 in a quadruple-zeta one, in the DFT code (1 atoms): 3 s on 4 vCPUs (AMD EPYC)."]}